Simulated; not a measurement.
{"formula": "K3Zn2F7", "space_group": "I4/mmm", "property": "point defect", "of": {"defect": "F vacancy", "site": ["F", "2b", 0, 0, 0.5]}, "method": {"name": "HSE06 supercell at one k-point, with the atoms held where r²SCAN left them after a search in PBEsol, and corrected for its size", "program": "VASP 6.6.1, with our DFT code for the band gap and the permittivities, and pydefect 0.10.1 for the correction", "known_error": "Seven anion vacancies' levels were 0.5 eV from measured ones on average."}, "notes": ["Charges from +1 to −1 were calculated, in a supercell of 108 atoms whose images lie 12.1 Å apart. There, at one mean-value k-point, away from Γ, VASP relaxed nine defect structures with PBEsol, and then, with r²SCAN, the best at each charge that the defect held. A relaxation stops, often at its first step in the second functional, once it is predicted to gain under 4 meV more in the first or 8 meV in the second, and that gain is counted. One that runs out of steps may have up to 50 meV left. The size correction (after Kumagai and Oba) uses a static permittivity of 5.9 to 8.2 by axis. Of three sites it is on the one that is lowest at a charge of +1, by 0.17 and 0.18 eV in PBEsol. Its other charges were started only there, and on another site its levels may differ.", "The remaining notes are on the crystal's structure and ground state.", "The gap of a halide in r²SCAN is typically 25 to 35% too narrow, by our tests."], "caution": "Some of these results are doubtful; see the notes after them.", "values": {"host_band_gap_eV": 6.63, "stable_charges": [1, -1], "transition_levels": [{"charges": "+1/-1", "above_valence_band_eV": 4.93, "below_conduction_band_eV": 1.69}]}, "structure": {"cell": {"a": 4.05, "c": 21.085}, "sites": [["K", "2a", 0, 0, 0], ["K", "4e", 0, 0, 0.1844], ["Zn", "4e", 0, 0, 0.4035], ["F", "2b", 0, 0, 0.5], ["F", "4e", 0, 0, 0.3083], ["F", "8g", 0, 0.5, 0.0949]], "relaxed_in": "r²SCAN", "starting_structure": "a measured one from the Crystallography Open Database"}, "ground_state": {"method": "r²SCAN", "program": "our DFT code", "energy_above_hull_meV_per_atom": 0, "magnetic_order": "none"}, "notes_on_the_results": {"notes": ["VASP then ran HSE06 on three of the defect's structures and on the perfect cell, with the atoms held. Those are the states that were stable in r²SCAN or might become so, and the hybrid hasn't tested any other charge. The valence-band top is the perfect cell's highest level, moved by r²SCAN's step from its k-point to the true top, and the gap of 6.6 eV is HSE06's by our DFT code.", "As the Fermi level rises through the gap, the defect's charge goes from +1 to −1. (+1/−1) lies 4.93 eV above the valence-band top and 1.69 eV below the conduction-band bottom. It takes more than one electron at once (negative U), and there the charge 0 lies 0.38 eV higher.", "Counting from the valence-band top, the study from r²SCAN's energies, in the same gap, has (+1/−1) at 4.88 eV.", "At a charge of +1, its 2 nearest Zn (at first 2.04 Å away) move about 0.15 Å outwards. At a charge of −1, its 2 nearest Zn (at first 2.04 Å away) move about 0.8 Å inwards.", "HSE06 often makes so wide a gap too narrow, by a few tenths of an eV or, in the widest, by over 2 eV, so levels may lie further from one edge or both than is given, and one just inside the true gap may be missed."]}, "run_times": {"this_property": ["Our DFT code, r²SCAN single point (12 atoms, 64 k-points): 5 s on 4 vCPUs (Intel Xeon 6975P-C).", "Our DFT code, HSE06 single point with band energies (12 atoms, 49 k-points, bands at 2 k-points): 28 s on 16 vCPUs (AMD EPYC).", "Our DFT code, r²SCAN single point with band energies (12 atoms, 147 k-points, bands at 4 k-points): 5 s on 4 vCPUs (Intel Xeon 6975P-C).", "Our DFT code, r²SCAN DFPT Γ-point phonons, permittivity and Born charges with their ground state (12 atoms, 64 k-points, further k-points of its own for the field's response): 53 s on 4 vCPUs (Intel Xeon 6975P-C).", "pydefect, finite-size charge corrections, 10 runs: 2 to 5 s each on 4 vCPUs, summing to 29 s.", "Its runs, timed or not, include those on the perfect crystal, and the semilocal search for the defect's structures."]}}